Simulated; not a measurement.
{"material": "amorphous Y₀.₈Si₀.₂O₁.₃₇N₀.₁₅ on GaN", "family": "amorphous insulators on GaN and silicon carbide", "design": {"channel": "GaN", "host": "Y", "guest": "Si", "share": 0.2, "nitrogen": 0.1}, "what": "one cell of amorphous Y₀.₈Si₀.₂O₁.₃₇N₀.₁₅", "formula": "Y32N6O55Si8", "method": "Quenched from the melt with the learned potential PET-MAD, which also gave the vibrations, and relaxed with its cell in r²SCAN (our DFT code). The gap with vibrations is from one snapshot, so its difference from the gap at rest is noisy. A gap is at Γ. It passes over one filled level for every 20 anions, and up to as many empty ones that are spread over fewer than ten atoms. The optical permittivity is from r²SCAN in VASP.", "check_against_measurements": {"summary": "Barriers for holes were compared with 18 photoemission values from three groups, mostly of simple oxides on GaN. A change of insulator within one group's values was 0.63 eV off, against 1.03 eV for predicting no change, but among the metal oxides alone it was hardly better than predicting no change. Barriers for electrons failed the same check (1.6 eV off, no better than no change), and oxynitrides, the interface's own dipole and the other properties are unchecked.", "properties": {"barrier for holes": {"bar": "missed, with an error in a change of 0.63 eV, where 0.5 was allowed and predicting no change gives 1.03", "least_change_taken_as_resolved": "0.65 eV"}}, "failed": {"barrier for electrons": "an error in a change of 1.63 eV, against a bar of 0.50 and 1.60 for predicting no change"}}, "known_limit": "Against 12 measured cases on GaN and SiC, ten of this method's conduction edges were within about 0.8 eV, as often high as low. MgO's was about 3 eV too low, and that of an oxide of Al and Ti 1.5 eV too high. So a change in the barrier for electrons between insulators was no better than predicting none.", "caveats": ["By our own rule, a cell is partly crystallised if its cations' strongest Bragg peak is over half a perfect crystal's. Glassy ones have 0.15 to 0.4 of it, and some lie between.", "The hybrid's gaps of these glasses can miss those of real films by about 2 eV either way. Silica's is 9.9 eV against a measured 8.9 (Afanas'ev and Stesmans, 2000), and MgO's barriers on GaN are 2.3 eV for holes and 0.1 for electrons, against a measured 1.2 and 2.8 (Supardan and colleagues, 2019)."], "quench_ps": 13.8, "partly_crystallised": false, "density_g_cm3": 4.519, "optical_permittivity_zz": 3.653, "gap_ev": {"r2scan": 3.73, "hse06": 4.566, "dielectric_dependent_pbe0": 5.482, "dielectric_dependent_pbe0_with_vibrations": 4.966}, "cations": {"Si": {"anions_around": 4.0, "median_bond_angstrom": 1.651}, "Y": {"anions_around": 6.031, "median_bond_angstrom": 2.296}}, "largest_force_left_ev_angstrom": 0.019, "structure_from_learned_potential": {"lattice_angstrom": [[11.459, 0.0, 0.0], [0.0, 11.459, 0.0], [0.0, 0.0, 11.459]], "sites_fractional": [["Si", 0.2421, 0.487, 0.8437], ["Y", 0.7697, 0.4199, 0.7087], ["O", 0.2799, 0.2513, 0.1428], ["Y", 0.995, 0.8068, 0.8481], ["Y", 0.4607, 0.2975, 0.7214], ["O", 0.8312, 0.5716, 0.1444], ["O", 0.8396, 0.604, 0.6246], ["Y", 0.7557, 0.6925, 0.3213], ["O", 0.4033, 0.5583, 0.4975], ["O", 0.6558, 0.4756, 0.2861], ["Si", 0.7106, 0.6692, 0.6432], ["N", 0.0748, 0.5882, 0.5305], ["O", 0.9029, 0.0853, 0.1363], ["Y", 0.9072, 0.0844, 0.846], ["Y", 0.4749, 0.7927, 0.1177], ["Y", 0.1897, 0.4023, 0.2021], ["Y", 0.0225, 0.3945, 0.9489], ["Y", 0.4591, 0.745, 0.4787], ["O", 0.4514, 0.8494, 0.3117], ["O", 0.7781, 0.2205, 0.7364], ["Y", 0.2635, 0.9058, 0.3158], ["O", 0.5146, 0.2184, 0.0744], ["O", 0.1715, 0.8215, 0.9264], ["O", 0.629, 0.3352, 0.8636], ["O", 0.8572, 0.9129, 0.9067], ["Y", 0.2418, 0.171, 0.475], ["O", 0.0373, 0.2102, 0.9288], ["N", 0.3371, 0.1805, 0.6341], ["Si", 0.674, 0.2068, 0.3879], ["O", 0.4258, 0.4429, 0.2472], ["Y", 0.7319, 0.1696, 0.1126], ["Y", 0.919, 0.9569, 0.2738], ["N", 0.2203, 0.4844, 0.9952], ["Y", 0.676, 0.8529, 0.9032], ["Y", 0.4343, 0.08, 0.9641], ["O", 0.5515, 0.6567, 0.2358], ["O", 0.5514, 0.2797, 0.4081], ["O", 0.1617, 0.5866, 0.231], ["N", 0.8043, 0.2628, 0.3666], ["Y", 0.1986, 0.7204, 0.6279], ["Y", 0.3958, 0.9876, 0.6464], ["O", 0.9923, 0.6796, 0.0075], ["O", 0.5537, 0.13, 0.7874], ["O", 0.6452, 0.6605, 0.5125], ["Y", 0.4514, 0.6476, 0.7854], ["O", 0.7626, 0.7018, 0.9833], ["O", 0.6859, 0.1036, 0.4886], ["O", 0.7294, 0.1221, 0.9296], ["O", 0.5124, 0.7384, 0.9302], ["O", 0.5413, 0.9172, 0.5407], ["Y", 0.8695, 0.1858, 0.5451], ["O", 0.2929, 0.801, 0.1459], ["Y", 0.1898, 0.1942, 0.7835], ["Y", 0.0949, 0.1377, 0.1103], ["O", 0.3698, 0.0836, 0.3429], ["O", 0.2321, 0.0401, 0.0049], ["Y", 0.8612, 0.4085, 0.2572], ["O", 0.2641, 0.7507, 0.4394], ["O", 0.2448, 0.6209, 0.7904], ["Y", 0.2306, 0.5688, 0.4028], ["O", 0.5614, 0.9469, 0.0369], ["O", 0.027, 0.3385, 0.15], ["O", 0.3877, 0.774, 0.6573], ["O", 0.2341, 0.9745, 0.5251], ["O", 0.7798, 0.3449, 0.0934], ["O", 0.601, 0.381, 0.621], ["O", 0.3523, 0.2361, 0.882], ["Si", 0.8694, 0.6916, 0.078], ["Y", 0.561, 0.462, 0.4637], ["Y", 0.444, 0.2331, 0.2499], ["Y", 0.557, 0.987, 0.3675], ["O", 0.8856, 0.7594, 0.4682], ["O", 0.7219, 0.8843, 0.3493], ["O", 0.6404, 0.5904, 0.738], ["O", 0.5453, 0.4972, 0.0661], ["N", 0.0961, 0.0047, 0.8045], ["O", 0.8756, 0.5529, 0.3958], ["O", 0.1944, 0.3654, 0.4101], ["O", 0.1071, 0.0007, 0.2517], ["O", 0.0789, 0.1868, 0.5926], ["Y", 0.1799, 0.676, 0.0639], ["Si", 0.9327, 0.6276, 0.5058], ["Si", 0.5439, 0.517, 0.2068], ["Y", 0.0825, 0.3957, 0.5882], ["O", 0.3885, 0.46, 0.8251], ["O", 0.8738, 0.0211, 0.6693], ["O", 0.8655, 0.4591, 0.8699], ["O", 0.042, 0.8021, 0.6689], ["N", 0.1476, 0.3947, 0.7772], ["O", 0.7198, 0.8, 0.6965], ["Y", 0.7228, 0.4874, 0.9885], ["Si", 0.6709, 0.2018, 0.8291], ["O", 0.8722, 0.7867, 0.1825], ["Si", 0.2061, 0.955, 0.8917], ["Y", 0.0535, 0.9799, 0.6018], ["Y", 0.7668, 0.9192, 0.541], ["Y", 0.4033, 0.368, 0.0066], ["O", 0.6243, 0.1355, 0.2683], ["O", 0.3362, 0.9664, 0.8278], ["O", 0.9047, 0.3667, 0.5918], ["O", 0.9275, 0.0142, 0.453]]}, "structure_after_r2scan": {"lattice_angstrom": [[11.0, 0.157, 0.274], [0.157, 11.765, 0.017], [0.274, 0.017, 11.462]], "sites_fractional": [["Si", 0.2323, 0.4793, 0.8385], ["Y", 0.7741, 0.4325, 0.718], ["O", 0.284, 0.2483, 0.1322], ["Y", 0.0127, 0.806, 0.8476], ["Y", 0.4633, 0.2836, 0.705], ["O", 0.8313, 0.5839, 0.1577], ["O", 0.845, 0.6079, 0.6246], ["Y", 0.7684, 0.707, 0.3279], ["O", 0.4187, 0.5532, 0.4929], ["O", 0.6376, 0.4434, 0.2601], ["Si", 0.7107, 0.6746, 0.6396], ["N", 0.0817, 0.5735, 0.5194], ["O", 0.9004, 0.0894, 0.1427], ["Y", 0.9077, 0.0765, 0.8552], ["Y", 0.4835, 0.7773, 0.1157], ["Y", 0.1897, 0.4017, 0.1889], ["Y", 0.0045, 0.3832, 0.9574], ["Y", 0.4642, 0.7395, 0.4637], ["O", 0.4604, 0.854, 0.3007], ["O", 0.7966, 0.2386, 0.757], ["Y", 0.2619, 0.8977, 0.3111], ["O", 0.5253, 0.226, 0.0767], ["O", 0.1878, 0.822, 0.9324], ["O", 0.6241, 0.3491, 0.8801], ["O", 0.8571, 0.9047, 0.903], ["Y", 0.2423, 0.1632, 0.4705], ["O", 0.0347, 0.2028, 0.9339], ["N", 0.337, 0.1642, 0.6306], ["Si", 0.6607, 0.2144, 0.4008], ["O", 0.3963, 0.4502, 0.2473], ["Y", 0.738, 0.1955, 0.1216], ["Y", 0.9161, 0.9621, 0.2759], ["N", 0.2134, 0.4747, 0.9912], ["Y", 0.6698, 0.8455, 0.8965], ["Y", 0.4411, 0.0842, 0.9681], ["O", 0.5405, 0.6438, 0.264], ["O", 0.5295, 0.286, 0.4233], ["O", 0.1519, 0.5792, 0.227], ["N", 0.7894, 0.2825, 0.3824], ["Y", 0.1937, 0.703, 0.613], ["Y", 0.3804, 0.9708, 0.6414], ["O", 0.9907, 0.6836, 0.0024], ["O", 0.5695, 0.1458, 0.7955], ["O", 0.6531, 0.6686, 0.5088], ["Y", 0.4392, 0.6456, 0.7824], ["O", 0.745, 0.7095, 0.0066], ["O", 0.6733, 0.1108, 0.497], ["O", 0.7332, 0.1383, 0.9456], ["O", 0.506, 0.7321, 0.9234], ["O", 0.5376, 0.9147, 0.5322], ["Y", 0.863, 0.1942, 0.5572], ["O", 0.2953, 0.7814, 0.1519], ["Y", 0.1889, 0.191, 0.785], ["Y", 0.1, 0.1397, 0.1153], ["O", 0.3704, 0.086, 0.3298], ["O", 0.2373, 0.0381, 0.0035], ["Y", 0.8615, 0.4134, 0.2623], ["O", 0.267, 0.7379, 0.4262], ["O", 0.2246, 0.6132, 0.789], ["Y", 0.2505, 0.5556, 0.3859], ["O", 0.5543, 0.937, 0.0317], ["O", 0.0247, 0.3268, 0.1603], ["O", 0.3803, 0.7658, 0.648], ["O", 0.2331, 0.9684, 0.5099], ["O", 0.8079, 0.3598, 0.0803], ["O", 0.6174, 0.3754, 0.6225], ["O", 0.355, 0.2348, 0.8756], ["Si", 0.8671, 0.6993, 0.0835], ["Y", 0.5908, 0.4603, 0.4651], ["Y", 0.4381, 0.244, 0.2521], ["Y", 0.5539, 0.9926, 0.3612], ["O", 0.9015, 0.7518, 0.4589], ["O", 0.7296, 0.8927, 0.3555], ["O", 0.6343, 0.5942, 0.7297], ["O", 0.5228, 0.521, 0.0688], ["N", 0.1101, 0.9962, 0.8016], ["O", 0.863, 0.5498, 0.4002], ["O", 0.2046, 0.3517, 0.4036], ["O", 0.1099, 0.0017, 0.2501], ["O", 0.0729, 0.182, 0.5934], ["Y", 0.1817, 0.667, 0.0616], ["Si", 0.9371, 0.6201, 0.4999], ["Si", 0.5233, 0.5159, 0.2113], ["Y", 0.0909, 0.3888, 0.5834], ["O", 0.3855, 0.4565, 0.8103], ["O", 0.8624, 0.0281, 0.6775], ["O", 0.8623, 0.4814, 0.8752], ["O", 0.0425, 0.8029, 0.6628], ["N", 0.142, 0.3857, 0.7751], ["O", 0.7144, 0.8014, 0.6934], ["Y", 0.7191, 0.5038, 0.0038], ["Si", 0.678, 0.2201, 0.8457], ["O", 0.8797, 0.795, 0.1825], ["Si", 0.2214, 0.9512, 0.8931], ["Y", 0.0499, 0.9789, 0.6008], ["Y", 0.7559, 0.9325, 0.5475], ["Y", 0.4153, 0.3668, 0.9885], ["O", 0.6245, 0.1481, 0.2777], ["O", 0.3607, 0.9627, 0.8323], ["O", 0.9058, 0.3716, 0.5892], ["O", 0.9224, 0.0178, 0.4575]]}, "run_times": ["r²SCAN and HSE06 on the channel's crystal in our DFT code (4 atoms): 11 s on 16 vCPUs (Intel Xeon).", "melt, quench and vibrations of the glass with PET-MAD, 6 runs (101 atoms): 1,606 to 2,241 s each on 4 vCPUs (AMD EPYC).", "r²SCAN relaxation of the glass in our DFT code, 6 runs (101 atoms): 169 to 1,424 s each on 16 vCPUs (Intel Xeon).", "levels of the glass in our DFT code, once with HSE06 and twice with dielectric-dependent PBE0, 6 runs (101 atoms): 273 to 439 s each on 16 vCPUs (Intel Xeon).", "melt and quench of the insulator on the channel with PET-MAD, 10 runs (290 atoms): 866 to 1,976 s each on 16 vCPUs (AMD EPYC, Intel Xeon).", "r²SCAN relaxation of the stack in our DFT code, 10 runs (380 atoms): 335 to 1,634 s each on 16 vCPUs (Intel Xeon)."]}